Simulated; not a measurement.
{"material": "amorphous W₇₅Hf₁₁Ni₈Si₆", "nominal_atomic_percent": {"Hf": 11.0, "Ni": 8.0, "Si": 6.0, "W": 75.0}, "how_its_cells_were_made": "The learned potential PET-MAD-S 1.6 cooled 6 melts of about 100 atoms (starting temperature 3600 to 3800 K) at 39 to 42 K/ps, with its pressure corrected to DFT's, to 45% of their starting temperature, and then to 300 K in a few ps. VASP, in r²SCAN at one k-point, without spin, then relaxed each glass's atoms and volume at 0 K. So fast a quench leaves more disorder than a real glass has, and the composition may really crystallise or unmix.", "cell": "Number 1 of 6. One cell's values scatter about the glass's.", "atoms_in_the_cell": {"Hf": 11, "Ni": 8, "Si": 6, "W": 75}, "structure": {"method": "A learned potential's quench, relaxed in r²SCAN by VASP.", "cubic_cell_side_angstrom": 11.765, "positions_angstrom": {"Hf": [[6.17, 10.99, 3.24], [5.91, 2.55, 3.7], [11.01, 3.38, 11.07], [2.18, 2.75, 0.1], [11.28, 5.86, 8.58], [6.21, 7.72, 3.08], [2.71, 4.41, 7.62], [8.8, 11.47, 4.92], [6.15, 11.41, 11.12], [8.42, 0.38, 1.86], [11.72, 8.77, 7.39]], "Ni": [[3.74, 3.4, 5.28], [0.79, 1.34, 3.76], [2.63, 1.78, 8.89], [8.99, 9.54, 6.79], [6.51, 9.79, 9.09], [4.73, 6.36, 8.98], [8.93, 1.63, 7.16], [4.5, 9.67, 4.31]], "Si": [[6.34, 9.12, 0.81], [10.41, 1.29, 8.91], [10.31, 11.28, 7.11], [5.43, 4.22, 8.85], [10.4, 1.78, 3.6], [1.41, 4.46, 9.86]], "W": [[0.38, 10.97, 5.32], [0.31, 3.69, 2.26], [9.55, 6.4, 10.76], [2.58, 5.68, 4.83], [1.52, 9.83, 11.47], [3.35, 7.72, 3.1], [7.18, 4.87, 2.33], [10.63, 8.81, 4.52], [3.9, 9.92, 1.48], [4.46, 0.51, 5.15], [0.59, 0.68, 10.54], [3.48, 5.3, 11.04], [4.47, 8.68, 8.2], [4.89, 6.79, 0.95], [10.05, 5.38, 1.49], [6.13, 10.27, 6.5], [9.24, 3.56, 8.94], [10.75, 8.03, 1.25], [8.33, 4.06, 11.29], [9.14, 0.98, 11.02], [0.86, 3.68, 5.09], [1.72, 8.53, 4.94], [9.09, 7.02, 3.39], [4.71, 2.34, 7.41], [6.68, 1.05, 6.36], [6.65, 7.68, 10.27], [6.68, 2.31, 0.53], [4.46, 1.02, 1.45], [0.48, 6.57, 3.09], [9.88, 4.24, 6.54], [0.88, 0.09, 7.9], [11.11, 1.75, 6.03], [4.73, 7.67, 5.57], [2.59, 5.18, 2.0], [3.27, 0.07, 10.87], [2.61, 11.22, 3.77], [8.08, 11.44, 8.62], [0.4, 2.89, 8.16], [4.64, 11.59, 8.39], [5.13, 5.31, 6.51], [0.2, 6.3, 5.77], [4.24, 8.99, 10.76], [2.19, 7.53, 0.68], [8.63, 9.45, 11.24], [4.67, 2.31, 10.45], [8.58, 9.44, 2.43], [7.3, 5.63, 5.13], [9.42, 6.98, 6.4], [6.87, 7.79, 7.33], [10.97, 11.04, 2.99], [11.48, 8.18, 10.47], [8.43, 2.8, 4.72], [1.12, 9.39, 2.47], [10.71, 10.57, 9.56], [2.26, 1.47, 6.08], [4.85, 5.26, 3.68], [4.69, 3.82, 1.24], [7.2, 3.52, 6.98], [10.82, 10.64, 0.46], [10.14, 4.69, 4.08], [9.09, 8.24, 8.9], [0.56, 5.71, 0.06], [7.83, 5.65, 8.42], [2.22, 7.22, 9.7], [2.1, 9.88, 8.97], [9.12, 3.01, 1.82], [2.9, 2.62, 3.08], [7.7, 8.74, 4.95], [1.74, 0.23, 1.47], [2.49, 7.28, 7.14], [7.03, 1.94, 9.33], [2.98, 10.28, 6.51], [7.9, 7.03, 0.87], [11.21, 1.39, 1.22], [6.13, 5.16, 11.06]]}}, "density": {"method": "The volume that VASP's r²SCAN gave after the learned potential's quench.", "known_error": "Against 31 measured amorphous metals it was 3% high on average, and its root-mean-square error in a change was 9%.", "g_per_cm3": 16.7}, "resistivity": {"method": "Calculated by the Kubo–Greenwood formula, in r²SCAN without spin, by our plane-wave PAW DFT code, at 500 eV on a shifted 3×3×3 mesh. The formula's delta function is broadened to a half-width of 0.1 eV at 1/e of its height. The conductivity is averaged over the axes. The structure is VASP's relaxed one, with no thermal motion, so the temperature enters only by the Fermi function. Spin–orbit coupling, localisation beyond the cell, and a real sample's impurities, voids and surfaces are left out.", "known_error": "It narrowly missed our bar on 93 measured amorphous metals with under 40% of Mn, Fe and Co. It was about 10% low on average, and the root-mean-square error of the logarithm was 26% (32% among films), against 53% for one constant. By a split made afterwards, the 71 that are based on transition metals give 21% against 28%, with 83% of clearly different pairs in the right order, where our bar is 85%. All ten that measure over 300 µΩ cm came out at 0.4 to 0.7 of that. Only one of the 93 held nitrogen, and none was a boride or phosphide of an early transition metal.", "cautions": ["Some of these results are doubtful; see the notes after them."], "at_300_k_microohm_cm": 164.0, "at_other_broadenings_microohm_cm": {"0.05 eV": 171.0, "0.2 eV": 155.0, "0.4 eV": 147.0}, "notes_on_the_results": {"cautions": ["In this cell, the program found no broadening at which the conductivity is level at 300 K.", "Among the checked alloys that were calculated at 100 to 200 µΩ cm, one constant did as well as this method (22%), so a small difference from another such alloy may not be real."]}}, "density_of_states": {"method": "Our sums over the same levels, in r²SCAN without spin, by our plane-wave PAW DFT code, each broadened by exp(−x²/s²) with s = 0.15 eV, and counting both spins.", "known_error": "It wasn't checked against measurements. A measured Sommerfeld coefficient is larger than the bare one, by the electrons' coupling to vibrations and spins.", "at_the_fermi_level_per_ev_and_atom": 0.66}, "run_times": ["r²SCAN ground state and Kubo–Greenwood sums in our DFT code (100 atoms): 369 s on 16 vCPUs (AMD EPYC)."]}